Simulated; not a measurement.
{"formula": "V3Ir", "space_group": "Pm-3n", "property": "sound speeds, the Debye temperature, and rough estimates of the thermal conductivity", "method": {"name": "Christoffel's equation for sound, starting from the crystal as relaxed in revTPSS", "program": "VASP 6.6.1", "run_in": "revTPSS", "by_quantity": ["Debye temperature, longitudinal speed of sound, transverse speed of sound: revTPSS, from the elastic constants"], "in_general": "The elastic constants, from strained cells in the ground state's own method, give the speeds and the Debye temperature. Cahill's model gives the conductivity of a glass, and Slack's formula a rough one for the crystal, with no scattering calculated and the anharmonicity guessed from Poisson's ratio. In our test on 51 measured crystals, with r²SCAN's elastic constants, Slack's was typically off by a factor of 2.6, either way. The ground state's own program gives the stresses. Our own scripts fit the elastic constants to them, and apply the published formulas."}, "values": {"longitudinal_sound_speed_of_a_polycrystal_in_km/s": 6.41, "shear_sound_speed_of_a_polycrystal_in_km/s": 3.55, "Debye_mean_of_the_sound_speeds_in_km/s": 3.94, "highest_sound_speed_in_any_direction_in_km/s": 6.83, "lowest_sound_speed_in_any_direction_in_km/s": 3.23, "acoustic_impedance_of_a_polycrystal_in_MRayl": 69.0, "Debye_temperature_from_the_elastic_constants_in_K": 495, "least_lattice_thermal_conductivity_at_300_K_by_Cahill's_model_in_W/(m_K)": 1.13, "lattice_thermal_conductivity_at_300_K_by_Slack's_formula_in_W/(m_K)": null}, "structure": {"cell": {"a": 4.739}, "sites": [["V", "6c", 0.25, 0, 0.5], ["Ir", "2a", 0, 0, 0]], "relaxed_in": "revTPSS", "starting_structure": "a measured one from the Crystallography Open Database"}, "notes_on_the_results": {"notes": ["Sound, from the elastic constants by VASP's revTPSS: in a polycrystal 6.41 km/s lengthwise and 3.55 in shear, from a bulk modulus of 261 GPa, a shear modulus of 136 GPa and a density of 10.77 g/cm³. Its acoustic impedance is 69.0 MRayl.", "The three waves' speeds in km/s are 6.83, 3.23 and 3.23 along a. Over all directions they range from 3.23 to 6.83.", "Debye temperature: 495 K, from a mean speed of 3.94 km/s, which is over the single crystal's directions and weights the slowest waves most.", "Cahill's model gives 1.13 W/(m K) at 300 K for the conductivity that its lattice would have as a glass, which is roughly the least that it could have.", "In revTPSS it is a metal, whose electrons carry and scatter heat, so Slack's estimate is left out."]}, "run_times": {"this_calculation": ["The learned potential PET-OMat, finite-difference Hessian to precondition DFT's relaxation, 2 runs (8 atoms): 11 to 12 s each on 4 vCPUs (AMD EPYC).", "VASP, revTPSS relaxation in a fixed cell for the elastic constants, 2 runs (8 atoms, 14×14×14 k-mesh, 3 steps): 17 to 20 min each on 32 vCPUs (AMD EPYC).", "Together these used 20 vCPU-hours."]}}